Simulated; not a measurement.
{"formula": "Rb4RhO5", "space_group": "I4", "property": "relaxed structure and formation energy", "method": {"name": "r²SCAN", "program": "dft", "known_error": "On oxides and halides in our tests, it missed measured formation enthalpies by 0.07 eV per atom and volumes by 1% on average. Its competing phases and elements may have used any of our builds. Put on one zero, their energies agreed within 0.13 meV per atom in nine of ten, but about one magnetic run in fifty ended in another state."}, "notes": ["A learned potential took the relaxation's first steps, and DFT finished it. No distortion of lower symmetry was looked for, except any that an order of spins or orbitals brings, so the crystal may be unstable against one.", "The hull is built from a list of measured and predicted phases of these elements, in the same method. Most of those were relaxed by a learned potential and then loosely by DFT, which in a few left the potential's cell as it was.", "In our tests the cohesive energies of 22 transition metals missed by 0.4 eV per atom on average, and a compound carries its elements' errors in proportion.", "A label such as O1 counts that element's sites, in the structure's order.", "The formation energy is relative to bcc Rb, fcc Rh and O₂ molecules.", "Our list of phases has no other structure of this formula, so none was compared.", "Its gap is called direct or indirect in the zone of the magnetic cell, which is twice as large as the crystal's primitive cell and folds its bands.", "The calculation leaves out spin–orbit coupling, which is strong on Rh, and can change or remove the moments, and with them the order and any gap.", "r²SCAN can choose the wrong magnetic order, or give one to a crystal that really has none."], "caution": "Some of these results are doubtful; see the notes after them.", "structure": {"cell": {"a": 8.377, "c": 5.632}, "sites": [["Rb", "8c", 0.0992, 0.2985, 0], ["Rh", "2a", 0, 0, 0.4539], ["O", "2a", 0, 0, 0.1285], ["O", "8c", 0.0713, 0.2143, 0.5053]], "relaxed_in": "r²SCAN", "before_relaxation": {"source": "a calculated one from the Alexandria database", "space_group": "I4", "cell": {"a": 8.555, "c": 5.745}, "sites": [["Rb", "8c", 0.1077, 0.2946, 0], ["Rh", "2a", 0, 0, 0.4526], ["O", "2a", 0, 0, 0.1274], ["O", "8c", 0.0677, 0.2149, 0.5054]]}}, "values": {"formation_energy_eV_per_atom": -1.206, "energy_above_hull_meV_per_atom": 4, "cohesive_energy_eV_per_atom": 3.47, "band_gap_eV": 1.11, "gap_is_direct": false, "least_direct_gap_eV": 1.15, "density_g_per_cm3": 4.41, "volume_Å3_per_atom": 19.76, "magnetic_order": "antiferromagnetic", "kind_of_order_is_decided_in_this_method": true, "net_moment_μB_per_formula_unit": 0.0, "dimensions_of_bonding": 3, "is_polar": true, "nearest_neighbours_Å": {"Rh–O": 1.83, "Rb–O": 2.73}, "neighbours": {"Rb": "6 O (5 at 2.73 to 2.94 and 1 at 3.40 Å)", "Rh": "5 O (1 at 1.83 and 4 at 1.91 Å) [RhO₅ square pyramid]", "O1": "1 Rh at 1.83 Å and 4 Rb at 2.73 Å", "O2": "1 Rh at 1.91 Å and 5 Rb (4 at 2.76 to 2.94 and 1 at 3.40 Å)"}, "shortest_distances_of_other_pairs_Å": {"Rb–Rh": 3.67, "Rb–Rb": 3.73}, "lowest_mixture_of_other_formulas": [{"formula": "Rb3Rh2O6", "space_group": "R-3", "share_of_atoms": 0.367, "formation_energy_eV_per_atom": -1.237, "structure_is_by_analogy": true}, {"formula": "Rb2O2", "space_group": "Immm", "share_of_atoms": 0.333, "formation_energy_eV_per_atom": -1.125, "structure_is_from": "the Materials Project"}, {"formula": "Rb4RhO4", "space_group": "I4/m", "share_of_atoms": 0.3, "formation_energy_eV_per_atom": -1.27, "structure_is_from": "Alexandria"}], "energy_above_that_mixture_meV_per_atom": 4}, "notes_on_the_results": {"notes": ["The relaxed crystal is itself among the listed phases, one from Alexandria.", "Without a U, the gap in r²SCAN of a compound with moments on an open d shell can be several times too narrow."]}, "run_times": {"relaxation_and_ground_state": ["The learned potential PET-MAD, first guess at the structure, which DFT may not use (10 atoms): 15 s on 4 vCPUs (AMD EPYC).", "r²SCAN single point, 7 runs: from 7 s (10 atoms, 32 k-points, light settings) to 41 s (10 atoms, 256 k-points, spin-polarised) on 4 vCPUs (Intel Xeon), summing to 2.5 min.", "r²SCAN single point (20 atoms, 128 k-points, spin-polarised): 26 s on 16 vCPUs (Intel Xeon).", "r²SCAN relaxation (10 atoms, 96 k-points, spin-polarised, 7 steps): 21 s on 16 vCPUs (Intel Xeon).", "r²SCAN single point with band energies, 2 runs (20 atoms, 128 k-points, spin-polarised): 20 s (bands at 37 k-points) and 25 s (bands at 26 k-points) on 16 vCPUs.", "Together these used 36 vCPU-minutes."]}}